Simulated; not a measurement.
{"formula": "In6Sn", "space_group": "R-3", "property": "orbital make-up of the electronic states", "method": {"name": "r²SCAN, with Löwdin's projections of the states", "program": "our DFT code", "known_error": "In our tests on 61 crystals, our DFT code and VASP agreed within 0.05 eV on a centre and 1 point on a share nine times in ten, but another choice of orbitals often changes a share by 10 to 60% of itself, and typically moves a centre by 0.1 eV, or by 0.3 for an early metal's d and 0.7 for a metal's p."}, "notes": ["Our DFT code projects the states on free atoms' orbitals, made orthogonal by Löwdin's method, and our own script averages over energy, so counts and shares are approximate.", "A shell's centre is the mean energy of the middle 80% of its filled states, over all its element's atoms, and its marks are the means around their 10% and 90% points. Its count includes its share of the bonds, so a formally empty shell has one too.", "Energies are from the Fermi level, and states are counted down to −17 eV. A shell may have gaps between its marks, so its centre is a mean and needn't be a level. Weight in a distant band can pull a mark far out, and the centre too.", "Densities of states are of both spins, and are converged to about 5%, except beside narrow peaks and in dips. Those at the Fermi level are averaged over about 0.1 eV, so beside a steep edge they take in its tail.", "The rest of the states lies in shells that aren't named, such as most elements' outer s, or in no orbital, as between the atoms.", "These states are calculated without spin–orbit coupling, which would split In 5p and Sn 5p.", "The remaining notes are on the crystal's structure and ground state.", "r²SCAN puts grey tin, the reference for Sn, about 0.1 eV per atom too far below white tin, the metal (against the real difference in Mehl et al., arXiv:2010.07168). So a metal's formation energy can be about 0.1 eV too high for each Sn atom, as our fit to measured intermetallics also finds, with a wide scatter. That changes its energy above the hull only where elemental Sn is a competing phase."], "caution": "The crystal's structure or ground state is in some doubt; see the notes after the results.", "values": {"filled_shells": {"In 5s": {"electrons_per_atom": 1.3, "centre_eV": -4.73, "lower_mark_eV": -8.4, "upper_mark_eV": -1.2}, "In 5p": {"electrons_per_atom": 1.7, "centre_eV": -3.49, "lower_mark_eV": -8.0, "upper_mark_eV": -0.5}, "Sn 5s": {"electrons_per_atom": 1.5, "centre_eV": -6.76, "lower_mark_eV": -9.6, "upper_mark_eV": -2.2}, "Sn 5p": {"electrons_per_atom": 2.4, "centre_eV": -2.9, "lower_mark_eV": -7.2, "upper_mark_eV": -0.6}}, "states_at_the_fermi_level_per_eV_per_atom": 0.43, "mean_states_per_eV_per_atom_in_ranges_from_the_fermi_level": {"−1.5 to 0 eV": 0.46, "−0.3 to 0 eV": 0.43, "0 to 0.3 eV": 0.47, "0 to 1.5 eV": 0.47}, "shares_at_the_fermi_level_percent": {"In 5p": 60, "In 5s": 21, "Sn 5p": 14, "Sn 5s": 2, "the rest": 2}, "states_at_the_fermi_level_per_eV_per_atom_of_its_element": {"In 5s": 0.11, "In 5p": 0.3, "Sn 5s": 0.073, "Sn 5p": 0.42}}, "structure": {"cell": {"a": 14.569, "c": 3.075}, "sites": [["In", "18f", 0.0478, 0.2416, 0.958], ["Sn", "3a", 0, 0, 0]], "relaxed_in": "r²SCAN", "starting_structure": "a calculated one from the Alexandria database"}, "ground_state": {"method": "r²SCAN", "program": "our DFT code", "energy_above_hull_meV_per_atom": 37, "magnetic_order": "none"}, "notes_on_the_results": {"notes": ["Within 1.5 eV of the Fermi level the density of states, per eV and atom and averaged over about 0.1 eV, is highest (0.50) at +1.35 eV. Within 1.5 eV of the Fermi level it is lowest (0.41) at +0.55 eV.", "The remaining notes are on the crystal's structure and ground state.", "The crystal's relaxation moved far from the starting structure."]}, "run_times": {"this_property": ["Our DFT code, r²SCAN single point with density of states (7 atoms, 12×12×12 k-mesh, 22×22×22 k-mesh for the density of states): 98 s on 16 vCPUs (AMD EPYC)."]}}